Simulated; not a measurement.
{"subject": "Segregation of S in place of Mo to the coincidence interface of tetragonal MoSi2(110) with Si-terminated 3C-SiC(111)", "series": ["Guests in place of Mo at the coincidence interface of tetragonal MoSi2(110) with Si-terminated 3C-SiC(111), in which the guest changes", "S in place of Mo at the interfaces of MoSi2 (C11b), in which the other material or the faces that meet changes"], "method": "Plane-wave PAW r²SCAN, at a cutoff of 450 eV, with no spin–orbit coupling, zero-point energy or entropy. The periodic cell has 144 sites and one guest for every 0.71 nm² of the interface, 9.0 Å from its images. Its size is fixed, and its second interface, whose atoms are held, is 13.5 Å away across the MoSi2. The learned potential PET-MAD proposed forms at the interface from 41 starts. r²SCAN relaxed 4 of those forms, mostly the likeliest to be lowest. The perfect crystal, in a cell of 81 sites, was searched likewise. Throughout, the perfect crystal included, the guest replaces one Mo atom. It may prefer another sort of site, which isn't compared here. A guest beside a vacancy wasn't tried, and a large one may lie lower there. Nor was it tried on the sites of the SiC or inside that, where it may lie lower. Relaxations ran to 0.015 eV/Å, looser than the program's default, on 6 k-points with a Gaussian smearing of 0.25 eV. Each energy is a single point on 35 k-points, at a smearing of 0.15 eV, with a search for lower electronic states, extrapolated to no smearing. In those the program solves a few k-points and interpolates to the rest, which isn't its default, and the search's trials take a coarser mesh. The other cells' meshes are about as dense. The other methods are such single points on r²SCAN's lowest structures, scaled to their own volume of MoSi2: PBEsol (390 eV, lengths × 0.9978) and RPBE (390 eV, lengths × 1.0101). Neighbours are an element's atoms up to 1.25 times as far as its nearest. A segregation energy is a form's energy less that of the guest's lowest form in the perfect crystal, so a negative one means that the interface binds it. The perfect crystal's lowest form was also relaxed in r²SCAN in a cell of 432 sites. That changes its lowest energy by +0.00 eV in r²SCAN, +0.01 eV in PBEsol and +0.01 eV in RPBE, and the segregation energies count from there. Whether the guest would dissolve or precipitate isn't tested.", "known_errors": "In our tests on 6 cases at interfaces, twice the area moved the lowest segregation energy by 0.04 eV on average (8% of the mean size, and at most 0.11 eV), and the change in the work of separation by 0.07 eV on average (8% of the mean size, and at most 0.18 eV). Harder searches on other potentials found a form over 0.05 eV lower, in the bulk or at the interface, in none of 20 random cases, and on the faces in 4 of 20. None of those tests had a compound wire or SiO2. In MoSi2 and WSi2 a defect's energy can converge slowly with the cell's size. So a weak binding's sign may differ at a lower coverage. ", "lab_check": "Too few measurements could be compared to pass or fail our segregation energies at interfaces. Against the only one, a loosely measured enthalpy at Al's interface with Al₂O₃, r²SCAN bound the guest too weakly, by 57% of the measured size.", "clean_interface": {"method": "r²SCAN", "surface_cells_of_wire_and_partner": [4, 9], "angle_between_their_shortest_lattice_vectors_deg": 0.1, "wire_strain_percent": 0, "partner_principal_strains_percent": [-2.0, -2.3], "wire_thickness_A": 13.5, "partner_thickness_A": 10.5, "wire_atoms_in_a_full_layer": 12, "wire_atoms_added_at_the_interface": 0, "wires_outer_layers": [{"atoms": 12, "spacing_from_the_partners_first_layer_A": 2.42}], "pairs_across_the_interface": {"Mo-C": {"shortest_A": 3.04}, "Mo-Si": {"shortest_A": 2.52, "within_3.18_A": {"pairs_per_nm2": 9.9, "mean_A": 2.78}}, "Si-C": {"shortest_A": 3.09}, "Si-Si": {"shortest_A": 2.34, "within_2.66_A": {"pairs_per_nm2": 2.8, "mean_A": 2.4}}}, "work_of_separation_J_m2": 3.28, "work_of_parting_one_layer_within_the_wire_J_m2": 4.05, "found_by": "learned potentials' searches over translations and the number of the wire's formula units, with the lowest forms relaxed in r²SCAN. The orientation and termination were chosen, and the interface was kept sharp."}, "in_the_perfect_crystal": [{"form": "in place of Mo", "r²SCAN": {"site_without_the_guest": {"neighbours": "10 Si at a mean 2.60 Å and 4 Mo at a mean 3.20 Å", "Voronoi_volume_A3": 13.3}, "guest_off_that_site_A": 0.84, "guest_to_neighbours_A": {"Si": [2.08, 2.38, 2.38, 2.39, 2.39]}, "guest_Voronoi_volume_A3": 13.6, "largest_move_of_the_host_A": 0.3, "guest_Bader_charge_e": -1.58}}], "at_the_interface": [{"form": "in place of Mo, 0.7 Å from the plane (the roomiest site)", "such_places_per_nm2": 1.41, "r²SCAN": {"site_without_the_guest": {"neighbours": "11 Si at a mean 2.73 Å, 1 C at a mean 3.04 Å and 2 Mo at a mean 3.26 Å", "Voronoi_volume_A3": 14.5}, "guest_off_that_site_A": 1.03, "guest_to_neighbours_A": {"Si": [2.17, 2.19, 2.24], "C": [2.9, 3.28, 3.3]}, "guest_Voronoi_volume_A3": 15.6, "largest_move_of_the_host_A": 0.38, "guest_Bader_charge_e": -1.57, "segregation_energy_eV": -4.19}}, {"form": "in place of Mo, 0.7 Å from the plane", "such_places_per_nm2": 1.41, "r²SCAN": {"site_without_the_guest": {"neighbours": "10 Si at a mean 2.64 Å, 2 Mo at a mean 3.16 Å and 4 C at a mean 3.79 Å", "Voronoi_volume_A3": 13.9}, "guest_off_that_site_A": 1.07, "guest_to_neighbours_A": {"Si": [2.15, 2.22, 2.25]}, "guest_Voronoi_volume_A3": 15.7, "largest_move_of_the_host_A": 0.38, "guest_Bader_charge_e": -1.56, "segregation_energy_eV": -4.07}}, {"form": "in place of Mo, 0.6 Å from the plane", "such_places_per_nm2": 1.41, "r²SCAN": {"site_without_the_guest": {"neighbours": "10 Si at a mean 2.64 Å, 2 Mo at a mean 3.17 Å and 3 C at a mean 3.68 Å", "Voronoi_volume_A3": 13.8}, "guest_off_that_site_A": 1.1, "guest_to_neighbours_A": {"Si": [2.12, 2.21, 2.24]}, "guest_Voronoi_volume_A3": 15.8, "largest_move_of_the_host_A": 0.3, "guest_Bader_charge_e": -1.58, "segregation_energy_eV": -3.17}}, {"form": "in place of Mo, 0.7 Å from the plane", "such_places_per_nm2": 1.41, "r²SCAN": {"site_without_the_guest": {"neighbours": "9 Si at a mean 2.55 Å and 2 Mo at a mean 3.09 Å", "Voronoi_volume_A3": 13.2}, "guest_off_that_site_A": 0.88, "guest_to_neighbours_A": {"Si": [2.16, 2.25, 2.25]}, "guest_Voronoi_volume_A3": 15.8, "largest_move_of_the_host_A": 0.44, "guest_Bader_charge_e": -1.55, "segregation_energy_eV": -2.89}}], "lowest_form": {"segregation_energy_eV": {"r²SCAN": -4.19, "PBEsol": -3.56, "RPBE": -3.67}, "agreement": "The methods agree on the sign. In r²SCAN, PBEsol and RPBE the interface binds the guest. They span 0.63 eV, or 15% of the largest."}, "cohesion": {"method": "The cell is parted between its two materials by 13 Å of vacuum, with a dipole correction, and relaxed. The change in the work of separation is the guest's energy on the faces less that in its lowest form at the interface (Rice and Wang's measure), so a positive one strengthens it and a negative one embrittles it. This is ideal brittle parting, with no plasticity, and it matters only as far as the guest gathers there. r²SCAN relaxed 3 forms on the faces, all but one from the potential. The two materials stay joined at the cell's second interface.", "lab_check": "This sort missed its lab check, of the sign of a guest's effect on adhesion. With the guest in the lowest form that counted on either face, r²SCAN (in some cases r²SCAN+rVV10) had the right sign in 12 of 13 cases where it lowers a measured adhesion, and in 6 of 11 where it raises one (3 of 11 before we found values on oxides' faces unsound, and stopped counting them). With the guest kept on the wire's face those were 9 of 13 and 9 of 11. Most of the measurements are loose, and a bare face can be far more reactive than a real one.", "doubts": ["Some of these results are doubtful; see the notes after them."], "with_the_guest_on_the_face_of_the_wire": {"form": "1.7 Å beyond the outermost plane of the face of MoSi2, with one Mo site left empty 3.1 Å away", "r²SCAN": {"site_without_the_guest": {"neighbours": "8 Si at a mean 2.59 Å and 2 Mo at a mean 3.15 Å"}, "guest_off_that_site_A": 3.12, "guest_to_neighbours_A": {"Si": [2.2, 2.2], "Mo": [2.65]}, "largest_move_of_the_host_A": 0.11, "guest_Bader_charge_e": -1.29, "change_in_work_function_eV": 0.41, "segregation_energy_eV": -6.46}, "change_in_work_of_separation_eV_per_guest": {"r²SCAN": -2.27, "PBEsol": -2.33, "RPBE": -2.3}, "at_this_coverage": {"r²SCAN": {"J_m2": -0.51, "percent_of_the_clean_work": -15.7}}, "agreement": "The methods agree on the sign. In r²SCAN, PBEsol and RPBE it lowers the work of this parting, which isn't the easiest. They span 0.06 eV, or 3% of the largest."}, "with_the_guest_on_the_face_of_the_other_material": {"form": "1.7 Å beyond the outermost plane of the face of SiC, with one Mo site left empty on the other face", "r²SCAN": {"site_without_the_guest": {"neighbours": "8 Si at a mean 2.59 Å and 2 Mo at a mean 3.15 Å"}, "guest_to_neighbours_A": {"Si": [2.37, 2.38, 2.38], "C": [2.98, 2.98, 2.98]}, "largest_move_of_the_host_A": 0.17, "guest_Bader_charge_e": -1.21, "change_in_work_function_eV": -1.14, "segregation_energy_eV": -6.89}, "change_in_work_of_separation_eV_per_guest": {"r²SCAN": -2.7, "PBEsol": -3.1, "RPBE": -2.9}, "at_this_coverage": {"r²SCAN": {"J_m2": -0.61, "percent_of_the_clean_work": -18.6}}, "agreement": "The methods agree on the sign. In r²SCAN, PBEsol and RPBE it lowers the work of separation of the interface. They span 0.40 eV, or 13% of the largest."}, "notes_on_the_results": {"doubts": ["In r²SCAN, PBEsol and RPBE, on the faces, the cell without the guest is magnetic, and the guest can change its moments."]}}, "structure": {"about": "The lowest form at the interface, relaxed in r²SCAN, in Å, from the guest outwards. The interface is normal to z.", "cell": [[9.035, 0.0, 0.0], [4.496, 7.837, 0.0], [-0.496, 0.055, 24.047]], "atoms": "S 0.00 0.00 0.00; Si 0.48 0.16 2.11; Si 1.68 1.32 -0.46; Si 1.51 -1.52 -0.64; C -1.06 -0.68 2.61; Si -1.01 2.69 -0.40; Si 0.17 0.48 -2.89; Si -0.96 -2.80 -0.41; Si -2.54 0.27 1.94; Si -3.08 0.97 -0.40; C 0.51 1.91 2.62; Si -0.99 -2.43 1.98; C 2.01 -0.74 2.52; Si -1.99 -0.78 -2.68; Si -1.01 2.74 1.96; Mo 0.20 -2.12 -2.84; Si -3.23 -1.51 -0.61; Mo 3.62 -0.13 -0.75; Si 1.95 -2.53 1.88; Si 2.44 -0.78 -2.85; Mo -2.05 1.81 -2.74; Si 1.97 2.81 1.87; Si 3.51 0.15 1.79; Mo 1.34 3.74 -0.62; Si 0.21 3.09 -2.75; Mo 2.44 1.80 -2.84; C -2.52 1.96 2.66; C 0.48 -3.29 2.67; Si 3.76 2.49 -0.64; Si -1.02 -0.69 4.50; C 3.52 1.92 2.46; C -4.01 -0.70 2.52; Si -2.05 -3.42 -2.79; C -2.50 -3.30 2.60; Si 0.50 1.92 4.49; Si 2.02 -0.71 4.42; Si -3.98 -2.47 1.89; Si 2.47 -3.41 -2.80; Mo -0.94 -0.15 -5.08; C -1.01 1.06 5.13; C 0.51 -1.55 5.10; Si 1.33 1.16 -5.08; Si 1.32 -1.47 -5.08; Si -2.51 1.93 4.50; C 2.03 1.03 5.05; Si 4.75 0.51 -2.83; Mo -4.29 -2.11 -2.84; Si 0.51 -3.30 4.51; Si -0.94 2.46 -5.04; Si -0.92 -2.76 -5.06; C -2.51 -1.56 5.11; Si 3.52 1.92 4.40; Si -4.00 -0.69 4.43; Si -5.37 -2.70 -0.60; Si -3.18 1.16 -5.05; Si -2.49 -3.30 4.48; Si 5.07 2.86 1.89; Si -3.19 -1.46 -5.05; Mo 3.59 -0.15 -5.08; C 0.49 3.66 5.09; Si 4.73 3.13 -2.80; Mo 1.31 3.77 -5.07; C -4.02 1.05 5.09; Si 3.56 2.45 -5.06; C -2.51 3.67 5.13; C -5.51 -3.32 2.52; Mo 5.82 3.87 -0.56; Si 0.53 -1.55 6.97; Si -1.01 1.05 7.02; C 3.51 3.65 5.10; Si 2.03 1.04 6.95; Si 0.17 0.49 -7.32; Si -2.49 -1.56 6.99; Mo 0.19 -2.12 -7.31; C 0.51 0.19 7.61; C -5.51 -1.57 5.06; Si -2.06 -0.80 -7.33; Si 2.46 -0.80 -7.34; Mo -2.08 1.81 -7.29; Si -5.51 -3.31 4.44; Si 0.49 3.66 6.97; Mo 2.44 1.80 -7.31; Si -5.43 -2.76 -5.07; Si 0.20 3.12 -7.33; C -0.97 -2.42 7.61; C -2.50 0.16 7.67; Si -4.00 1.05 7.00; C -0.99 2.80 7.66; C 2.03 -2.44 7.60; Si -2.51 3.65 7.02; C 2.01 2.78 7.56; Si -2.07 -3.42 -7.32; C 3.53 0.17 7.60; Si 2.45 -3.42 -7.32; Mo 5.84 3.76 -5.05; Si 3.52 3.66 6.98; Si 4.69 0.49 -7.32; Mo -4.32 -2.11 -7.31; C -4.00 -2.44 7.57; Si -5.50 -1.56 6.95; Si 4.71 3.12 -7.32; Si 0.54 0.20 9.48; C 5.01 2.79 7.67; Mo -0.95 -0.15 -9.54; Si 1.32 1.15 -9.61; Si 1.30 -1.47 -9.64; Si -0.94 -2.41 9.50; Si -0.96 2.46 -9.52; Si -2.50 0.18 9.60; Si 2.06 -2.43 9.48; Si -0.99 2.79 9.57; Si 2.02 2.79 9.43; Si -0.92 -2.76 -9.63; Si -3.21 1.16 -9.52; Si 3.53 0.17 9.49; Mo 3.56 -0.16 -9.57; Si -3.22 -1.49 -9.58; C 2.02 -0.70 10.05; C -0.94 -0.68 10.23; Mo 1.30 3.77 -9.54; C 0.57 1.93 10.16; Si 3.52 2.46 -9.58; Si -3.99 -2.43 9.44; C -2.50 1.92 10.15; C 0.56 -3.27 10.23; C -2.46 -3.29 9.99; C 3.46 1.91 10.16; C -4.04 -0.74 10.17; Si 5.03 2.78 9.60; Si -5.45 -2.75 -9.61; Mo 5.82 3.77 -9.54; Si 0.12 0.48 -11.88; Si -2.13 -0.82 -11.74; Mo -2.08 1.81 -11.65; C -5.46 -3.27 10.16; Mo 0.18 -2.11 -11.80; Si 1.96 -0.74 11.94; Si 0.18 3.12 -11.72; Mo 2.41 1.82 -11.84; Si -2.54 -3.34 11.87; Si 2.40 -3.46 -11.89; Si 4.71 0.51 -11.76; Mo -4.33 -2.13 -11.83; Si 4.65 3.08 -11.74"}, "run_times": ["relaxations with the learned potential PET-MAD, which propose the guest's sites, 3 runs (81 to 144 atoms): 66 to 346 s each on 16 vCPUs (AMD EPYC, Intel Xeon).", "r²SCAN relaxation, 16 runs (81 to 144 atoms): 65 to 940 s each on 8 vCPUs (AMD EPYC, AMD EPYC 9755, Intel Xeon).", "r²SCAN single point, with a search for lower electronic states, in the DFT code, 4 runs (81 atoms): 222 to 372 s each on 8 vCPUs (AMD EPYC).", "PBEsol stresses of the perfect crystal, for its lattice, in the DFT code (3 atoms): 20 s on 16 vCPUs (AMD EPYC).", "PBEsol single point, with a search for lower electronic states, in the DFT code, 4 runs (81 atoms): 78 to 278 s each on 8 vCPUs (AMD EPYC, Intel Xeon).", "RPBE stresses of the perfect crystal, for its lattice, in the DFT code (3 atoms): 19 s on 16 vCPUs (AMD EPYC).", "RPBE single point, with a search for lower electronic states, in the DFT code, 4 runs (81 atoms): 99 to 178 s each on 8 vCPUs (AMD EPYC).", "r²SCAN single point, with a search for lower electronic states, in the DFT code (144 atoms): 356 s on 16 vCPUs (AMD EPYC).", "r²SCAN single point, with a search for lower electronic states, in the DFT code, 5 runs (144 atoms): 31 to 88 s each on one H200.", "r²SCAN single point, with a search for lower electronic states, in the DFT code, 4 runs (144 to 432 atoms): 35 to 101 s each on one H100.", "PBEsol single point, with a search for lower electronic states, in the DFT code, 3 runs (144 atoms): 16 to 44 s each on one H200.", "PBEsol single point, with a search for lower electronic states, in the DFT code (144 atoms): 190 s on 16 vCPUs (AMD EPYC).", "RPBE single point, with a search for lower electronic states, in the DFT code, 3 runs (144 atoms): 17 to 50 s each on one H200.", "RPBE single point, with a search for lower electronic states, in the DFT code (144 atoms): 171 s on 16 vCPUs (AMD EPYC).", "PBEsol single point, with a search for lower electronic states, in the DFT code, 3 runs (144 to 432 atoms): 24 to 45 s each on one H100.", "RPBE single point, with a search for lower electronic states, in the DFT code, 3 runs (144 to 432 atoms): 24 to 62 s each on one H100.", "rev-vdW-DF2 stresses of the perfect crystal, for its lattice, in the DFT code (3 atoms): 36 s on 16 vCPUs (Intel Xeon).", "rev-vdW-DF2 single point, with a search for lower electronic states, in the DFT code, 2 runs (81 atoms): 110 to 112 s each on 8 vCPUs (AMD EPYC).", "r²SCAN relaxation (432 atoms): 18 s on one H100.", "rev-vdW-DF2 single point, with a search for lower electronic states, in the DFT code, 2 runs (432 atoms): 26 to 34 s each on one H100."]}